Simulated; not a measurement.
{"formula": "Fr2CrBr4", "space_group": "I4/mmm", "property": "Bader charges", "method": {"name": "r²SCAN+U+rVV10 (U = 1 eV on Cr), with Bader's analysis of the density", "program": "our DFT code", "known_error": "In our tests on over 100 crystals, our DFT code's and VASP's mean charges of an element differed by 0.01 e in the median, and by about 0.3 e at most, in perchlorates, where our DFT code's match a calculation with all the electrons."}, "notes": ["A Bader charge is not an oxidation state: in a salt it's usually smaller, and in an alloy it also counts how the atoms share the space.", "Our own script averages the atoms' charges, and gives any maximum of the density on a bond between two like atoms of a non-metal or metalloid to those atoms.", "Electrons between the atoms, as in an electride, count as an atom's unless the density has a maximum there.", "The values leave out spin–orbit coupling.", "The remaining notes are on the crystal's structure and ground state.", "Rough estimates, from structures that learned potentials relaxed, put some other structures of this formula higher, and DFT didn't calculate them.", "Nearly all the compounds of Fr from which the hull is built are copies of like elements' compounds, so a missing competing phase is likelier than usual.", "r²SCAN+U+rVV10 can choose the wrong magnetic order, or give one to a crystal that really has none."], "caution": "The crystal's structure or ground state is in some doubt; see the notes after the results.", "structure": {"cell": {"a": 5.418, "c": 17.544}, "sites": [["Fr", "4e", 0, 0, 0.3573], ["Cr", "2a", 0, 0, 0], ["Br", "4c", 0, 0.5, 0], ["Br", "4e", 0, 0, 0.1475]], "relaxed_in": "r²SCAN+U+rVV10 (U = 1 eV on Cr)", "starting_structure": "a guess, made by putting other elements into another crystal's structure, with its cell estimated from like compounds, by learned potentials and a fit to DFT's volumes"}, "values": {"mean_charges_e": {"Fr": 0.85, "Cr": 1.27, "Br": -0.74}, "mean_basin_volumes_Å3": {"Fr": 43.0, "Cr": 12.4, "Br": 37.4}}, "ground_state": {"method": "r²SCAN+U+rVV10", "program": "our DFT code", "energy_above_hull_meV_per_atom": 17, "magnetic_order": "ferromagnetic", "kind_of_order_is_decided_in_this_method": false}, "notes_on_the_results": {"notes": ["The basins leave out 4% of the cell, where the density is under 0.001 electrons per bohr³.", "The remaining notes are on the crystal's structure and ground state.", "The magnetic order is undecided, since the lowest states are too close to rank with confidence.", "The Cr ions lie on a symmetry axis and, by a rough count from the net moment, may have their d level partly filled, and no run started from a Jahn–Teller distortion that alternates from ion to ion. So r²SCAN+U+rVV10 could have missed a gap that needs such a distortion, or an order of the orbitals or charges.", "The crystal comes out as a metal with its U, which suits insulators: a U favours moments, and an order of charges or orbitals that would open a gap can be missed."]}, "run_times": {"this_property": ["Our DFT code, r²SCAN+U+rVV10 single point with Bader charges (7 atoms, 392 k-points, spin-polarised): 35 s on 16 vCPUs (Intel Xeon)."]}}